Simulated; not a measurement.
{"formula": "Ba4PdO6", "space_group": "R-3c", "property": "orbital make-up of the electronic states", "method": {"name": "r²SCAN, with Löwdin's projections of the states", "program": "our DFT code", "known_error": "In our tests on 61 crystals, our DFT code and VASP agreed within 0.05 eV on a centre and 1 point on a share nine times in ten, but another choice of orbitals often changes a share by 10 to 60% of itself, and typically moves a centre by 0.1 eV, or by 0.3 for an early metal's d and 0.7 for a metal's p."}, "notes": ["Our DFT code projects the states on free atoms' orbitals, made orthogonal by Löwdin's method, and our own script averages over energy, so counts and shares are approximate.", "A shell's centre is the mean energy of the middle 80% of its filled states, over all its element's atoms, and its marks are the means around their 10% and 90% points. Its count includes its share of the bonds, so a formally empty shell has one too.", "What a shell has below the lowest energy that is counted, as in the 2s bands of N, O and F, is left out, so its count can be short.", "Energies are from the valence-band top, and states are counted down to −12 eV, or −17 for Ba 5p. A shell may have gaps between its marks, so its centre is a mean and needn't be a level. Weight in a distant band can pull a mark far out, and the centre too.", "The shares of the highest filled and the lowest empty state are means over any states that are degenerate with them. Those within 0.3 eV can differ, since a flatter band nearby can outweigh that state.", "The rest of the states lies in shells that aren't named, such as most elements' outer s, or in no orbital, as between the atoms. Most metals' empty p shells aren't projected on, so their neighbours' counts and shares take in part of that weight.", "The empty d shell of Ba is projected on for the shares, and not for the counts.", "The d shell of Ba is wide enough to take in part of the neighbours' states, so its weight in the filled states can be too high.", "These states are calculated without spin–orbit coupling, which would split Ba 5p.", "The remaining notes are on the crystal's structure and ground state.", "In our tests on compounds of Rh, Ir, Pd, Pt or Au with oxygen or a halogen, the gap in r²SCAN was typically 30 to 50% narrower than HSE06's, which may itself be too wide."], "values": {"filled_shells": {"Ba 5p": {"electrons_per_atom": 5.8, "centre_eV": -11.29, "lower_mark_eV": -11.9, "upper_mark_eV": -10.1}, "Pd 4d": {"electrons_per_atom": 8.0, "centre_eV": -3.71, "lower_mark_eV": -4.8, "upper_mark_eV": -0.6}, "O 2p": {"electrons_per_atom": 5.2, "centre_eV": -1.92, "lower_mark_eV": -4.3, "upper_mark_eV": -0.6}}, "shares_within_0.3_eV_of_the_valence_band_top_percent": {"O 2p": 72, "Pd 4d": 19, "Ba 5d": 3, "the rest": 6}, "shares_within_0.3_eV_of_the_conduction_band_bottom_percent": {"O 2p": 46, "Pd 4d": 38, "Ba 5d": 9, "the rest": 8}, "shares_of_the_highest_filled_state_percent": {"O 2p": 76, "Pd 4d": 17, "Ba 5d": 1, "the rest": 6}, "shares_of_the_lowest_empty_state_percent": {"O 2p": 41, "Pd 4d": 39, "Ba 5d": 13, "the rest": 7}}, "structure": {"cell": {"a": 10.224, "c": 12.706}, "sites": [["Ba", "6a", 0, 0, 0.25], ["Ba", "18e", 0.3698, 0, 0.25], ["Pd", "6b", 0, 0, 0], ["O", "36f", 0.0216, 0.1766, 0.4058]], "relaxed_in": "r²SCAN", "starting_structure": "a calculated one from the Materials Project"}, "ground_state": {"method": "r²SCAN", "program": "our DFT code", "energy_above_hull_meV_per_atom": 0, "magnetic_order": "none"}, "notes_on_the_results": {"notes": ["The highest energy at which Ba 5p holds most of the states is −10.50 eV, and the next band begins 5.65 eV above that."]}, "run_times": {"this_property": ["Our DFT code, r²SCAN single point with density of states, 2 runs (22 atoms, 4×4×4 k-mesh, 8×8×8 k-mesh for the density of states): 25 to 28 s each on 16 vCPUs (AMD EPYC).", "Of these, the runs added for the analysis of the shells (methods run: r²SCAN) used 7.5 vCPU-minutes.", "Of these, the runs added for the analysis of the band edges (methods run: r²SCAN) used 6.7 vCPU-minutes.", "A calculation may also rest on runs that weren't added for it."]}}